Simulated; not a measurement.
{"formula": "Zr3CBi", "space_group": "Cmmm", "property": "relaxed structure and formation energy", "method": {"name": "r²SCAN", "program": "our DFT code", "known_error": "On compounds other than oxides and halides in our tests, it missed measured formation enthalpies by 0.06 eV per atom and volumes by 1.6% on average. Its competing phases and elements may have used any of our builds. Put on one zero, their energies agreed within 0.13 meV per atom in nine of ten, but about one magnetic run in fifty ended in another state."}, "notes": ["A learned potential took the relaxation's first steps, and DFT finished it. No distortion of lower symmetry was looked for, except any that an order of spins or orbitals brings, so the crystal may be unstable against one.", "The values with spin–orbit coupling rest on a further run, with no atom moved. All the others leave it out. In our tests on six compounds, our DFT code and VASP differed by 0.01 eV per atom on average in the coupling's effect on the formation energy.", "The hull is built from a list of measured and predicted phases of these elements, in the same method. Most of those were relaxed by a learned potential and then loosely by DFT, which in a few left the potential's cell as it was.", "In our tests the cohesive energies of 22 transition metals missed by 0.4 eV per atom on average, and a compound carries its elements' errors in proportion.", "Without spin–orbit coupling, which lowers free atoms of Tl, Pb, Bi and Po, the cohesive energy is too high.", "The states at the Fermi level are averaged over about 0.1 eV.", "A label such as Zr1 counts that element's sites, in the structure's order.", "The formation energy is relative to ω-Zr (lower in r²SCAN than its usual form), graphite and rhombohedral Bi."], "structure": {"cell": {"a": 9.018, "b": 12.372, "c": 3.601}, "sites": [["Zr", "4i", 0, 0.2919, 0], ["Zr", "8q", 0.204, 0.1371, 0.5], ["C", "4e", 0.25, 0.25, 0], ["Bi", "2a", 0, 0, 0], ["Bi", "2c", 0.5, 0, 0.5]], "relaxed_in": "r²SCAN", "before_relaxation": {"source": "a calculated one from the Alexandria database", "space_group": "Cmmm", "cell": {"a": 9.08, "b": 12.529, "c": 3.578}, "sites": [["Zr", "4i", 0, 0.2894, 0], ["Zr", "8q", 0.2053, 0.1373, 0.5], ["C", "4e", 0.25, 0.25, 0], ["Bi", "2a", 0, 0, 0], ["Bi", "2c", 0.5, 0, 0.5]]}}, "values": {"formation_energy_eV_per_atom": -0.628, "energy_above_hull_meV_per_atom": 85, "cohesive_energy_eV_per_atom": 6.02, "band_gap_eV": 0.0, "states_at_fermi_level_per_eV_per_atom": 0.63, "unenhanced_sommerfeld_coefficient_mJ_per_K2_per_mol_of_atoms": 1.47, "density_g_per_cm3": 8.18, "volume_Å3_per_atom": 20.09, "magnetic_order": "none", "formation_energy_with_spin_orbit_eV_per_atom": -0.612, "band_gap_with_spin_orbit_eV": 0.0, "states_at_fermi_level_with_spin_orbit_per_eV_per_atom": 0.63, "dimensions_of_bonding": 3, "is_polar": false, "nearest_neighbours_Å": {"Zr–C": 2.31, "Zr–Bi": 3.08}, "neighbours": {"Zr1": "2 C at 2.31 Å (154° apart), 3 Bi (2 at 3.14 and 1 at 3.61 Å) and 10 Zr (4 at 3.21, 4 at 3.34 and 2 at 3.60 Å)", "Zr2": "2 C at 2.32 Å (102° apart), 9 Zr at 2.91 to 3.68 Å and 3 Bi (2 at 3.08 and 1 at 3.16 Å)", "C": "6 Zr (2 at 2.31 and 4 at 2.32 Å) [CZr₆ octahedron, angles 78 to 102°]", "Bi1": "10 Zr (8 at 3.08 and 2 at 3.61 Å) and 2 Bi at 3.60 Å", "Bi2": "8 Zr (4 at 3.14 and 4 at 3.16 Å) and 2 Bi at 3.60 Å"}, "lowest_mixture_of_other_formulas": [{"formula": "Zr3C2", "space_group": "Fddd", "share_of_atoms": 0.5, "formation_energy_eV_per_atom": -0.885, "structure_is_from": "OQMD"}, {"formula": "Zr10Bi7", "space_group": "P-31m", "share_of_atoms": 0.425, "formation_energy_eV_per_atom": -0.463, "structure_is_by_analogy": true}, {"formula": "Zr2Bi", "space_group": "I4/mmm", "share_of_atoms": 0.075, "formation_energy_eV_per_atom": -0.416, "structure_is_by_analogy": true}], "energy_above_that_mixture_meV_per_atom": 43}, "notes_on_the_results": {"notes": ["The crystal lies 85 meV per atom above another structure of this formula, one from OQMD in space group Cmcm. That structure has a formation energy of −0.712 eV per atom and 19.5 Å³ per atom, and is listed with 10 atoms in its primitive cell. On its own mesh of k-points, that structure's gap is zero in r²SCAN.", "No lower state came from starting with parallel or opposed spins."]}, "run_times": {"relaxation_and_ground_state": ["The learned potential PET-MAD, first guess at the structure, which DFT may not use (10 atoms): 12 s on 4 vCPUs (Intel Xeon).", "Our DFT code, r²SCAN single point, 10 runs (10 atoms): from 9 s (48 k-points, spin-polarised) to 26 s (150 k-points, spin-polarised, light settings) on 4 vCPUs, summing to 2.7 min.", "Our DFT code, r²SCAN single point, 2 runs (20 atoms, spin-polarised, light settings): 7 s (75 k-points) and 17 s (84 k-points) on 16 vCPUs.", "Our DFT code, r²SCAN relaxation (10 atoms, 180 k-points, 7 steps): 7 s on 16 vCPUs (AMD EPYC).", "Our DFT code, r²SCAN single point with band energies (10 atoms, 275 k-points, bands at 206 k-points): 6 s on 16 vCPUs (AMD EPYC).", "Our DFT code, r²SCAN single point with density of states (10 atoms, 96 k-points, 768-point k-mesh for the density of states): 8 s on 16 vCPUs (Intel Xeon).", "Our DFT code, r²SCAN+SOC single point with density of states (10 atoms, 96 k-points, 768-point k-mesh for the density of states): 29 s on 16 vCPUs (Intel Xeon).", "Together these used 31 vCPU-minutes."]}}